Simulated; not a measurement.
{"formula": "BiSnBS4", "space_group": "P2_1", "property": "point defect", "of": {"defect": "S vacancy", "site": ["S", "2a", 0.0967, 0.4801, 0.9218]}, "method": {"name": "DD-RSH-CAM supercell at one k-point, with the atoms held where r²SCAN+rVV10 left them after a search in PBEsol, and corrected for its size", "program": "VASP 6.6.1, with our DFT code for the band gap and the permittivities, and pydefect 0.10.1 for the correction", "known_error": "Seven anion vacancies' levels were 0.2 eV from measured ones on average."}, "notes": ["Only the nearest neighbours are listed, so longer bonds may be left out.", "The remaining notes are on the crystal's structure and ground state.", "Without spin–orbit coupling, the gap in r²SCAN+rVV10 of a compound of Pb, Bi or Po can be far wider than the real one, as it is in PbTe and Bi₂Te₃.", "With spin–orbit coupling a gap in r²SCAN+rVV10 is usually too narrow, so it needn't be nearer the real one than the gap without."], "caution": "Some of these results are doubtful; see the notes after them.", "values": {"host_band_gap_eV": 2.23, "stable_charges": [2, 1, 0], "further_charges_may_be_stable": true, "transition_levels": [{"charges": "+2/+1", "above_valence_band_eV": 0.89, "below_conduction_band_eV": 1.34}, {"charges": "+1/0", "above_valence_band_eV": 0.92, "below_conduction_band_eV": 1.31}]}, "structure": {"cell": {"a": 5.979, "b": 6.267, "c": 9.124, "beta": 107.63}, "sites": [["Bi", "2a", 0.1919, 0, 0.355], ["Sn", "2a", 0.2301, 0.0724, 0.9426], ["B", "2a", 0.3468, 0.4963, 0.3032], ["S", "2a", 0.0651, 0.4929, 0.3398], ["S", "2a", 0.0967, 0.4801, 0.9218], ["S", "2a", 0.4931, 0.251, 0.2826], ["S", "2a", 0.5035, 0.7403, 0.2988]], "relaxed_in": "r²SCAN+rVV10", "starting_structure": "a guess, made by putting other elements into another crystal's structure, and relaxing or resizing it with learned potentials"}, "ground_state": {"method": "r²SCAN+rVV10", "program": "our DFT code", "energy_above_hull_meV_per_atom": 0, "magnetic_order": "none"}, "notes_on_the_results": {"notes": ["Charges from +2 to 0 were calculated, in a supercell of 56 atoms whose images lie 11.2 Å apart. There, at one mean-value k-point, away from Γ, VASP relaxed nine defect structures with PBEsol, and then, with r²SCAN+rVV10, the best at each charge that the defect held. A relaxation stops, often at its first step in the second functional, once it is predicted to gain under 4 meV more in the first or 8 meV in the second, and that gain is counted. One that runs out of steps may have up to 50 meV left. The size correction (after Kumagai and Oba) uses a static permittivity of 11 to 56 by axis. Of three sites it is on the one that is lowest at a charge of +2, by 0.67 and 0.76 eV in PBEsol. Its other charges were started only there, and on another site its levels may differ. Of the four sites that S has, only three were calculated.", "VASP then ran DD-RSH-CAM on three of the defect's structures and on the perfect cell, with the atoms held. Those are the states that were stable in r²SCAN or might become so, and the hybrid hasn't tested any other charge. The valence-band top is the perfect cell's highest level, moved by r²SCAN's step from its k-point to the true top, and the gap of 2.2 eV is DD-RSH-CAM's by our DFT code. These values leave out spin–orbit coupling, which narrows the ground state's gap by 0.18 eV. DD-RSH-CAM's share of exact exchange falls from 100% at short range to 13% at long range, which is the inverse of the crystal's electronic permittivity, and is half way between at 0.4 Å.", "As the Fermi level rises through the gap, the defect's charge seems to go from +2 to +1, then 0. (+2/+1) lies 0.89 eV above the valence-band top and 1.34 eV below the conduction-band bottom. (+1/0) lies 0.92 eV above the valence-band top and 1.31 eV below the conduction-band bottom. No negative state was found to be stable in the gap.", "Counting from the valence-band top, the study from r²SCAN+rVV10's energies, in HSE06's gap of 2.1 eV, has (+2/+1) at 0.75 eV; (+1/0) at 0.82 eV. That puts (+2/+1) 1.30 eV and (+1/0) 1.24 eV below HSE06's conduction-band bottom.", "At a charge of +2, one Sn atom nearby moves 1.1 Å away from the site, and then has 4 S at 2.63 to 3.08 Å. At a charge of +1, with one unpaired electron and 80% of the atoms' spin on one Bi, one Sn atom nearby moves 1.1 Å away from the site, and then has 4 S at 2.65 to 3.17 Å. At a charge of 0, one Sn atom nearby moves 1.1 Å away from the site, and then has 4 S at 2.65 to 3.19 Å.", "No run was made at a negative charge, since the search stops where PBEsol shows no level of the defect's own for more electrons, so such a state isn't ruled out.", "The study in r²SCAN has these doubts, which the hybrid hasn't tested. A separate search, for the crystal's doping limits, found this defect lower, with a formation energy at the valence-band top of 3.05 eV at a charge of −1 and 4.24 eV at −2, though perhaps on another site. So a stable charge or a level may be missing or wrong here.", "The charge +1 is stable by only 0.02 eV, which is within this method's error, so it may not be stable at all."]}, "run_times": {"this_property": ["Our DFT code, r²SCAN DFPT permittivity and Born charges with their ground state (14 atoms, 60 k-points, further k-points of its own for the field's response): 46 s on 16 vCPUs (AMD EPYC).", "Our DFT code, RPA@r²SCAN dielectric matrix at one q-point with its ground state (14 atoms, 2 k-points, 1,359 empty bands, 150 eV screening cutoff): 47 s on 16 vCPUs (Intel Xeon).", "Our DFT code, DD-RSH-CAM single point (14 atoms, 30 k-points): 75 s on 16 vCPUs (AMD EPYC).", "Our DFT code, DD-RSH-CAM's screened stand-in single point with band energies (14 atoms, 30 k-points, bands at 5 k-points): 1.8 min on 16 vCPUs (AMD EPYC).", "Our DFT code, r²SCAN single point, 2 runs (14 atoms): 10 s (30 k-points) and 26 s (120 k-points) on 4 vCPUs (AMD EPYC).", "Our DFT code, r²SCAN single point with band energies (14 atoms, 30 k-points, bands at 100 k-points): 16 s on 16 vCPUs (AMD EPYC).", "Our DFT code, r²SCAN single point with band energies, 2 runs (14 atoms, 30 k-points): 22 s (bands at 35 k-points) and 26 s (bands at 40 k-points) on 4 vCPUs (AMD EPYC).", "Our DFT code, HSE06 single point with band energies (14 atoms, 30 k-points, bands at 5 k-points): 88 s on 16 vCPUs (AMD EPYC).", "Our DFT code, r²SCAN single point with band energies (14 atoms, 60 k-points, bands at 4 k-points): 20 s on 4 vCPUs (AMD EPYC).", "Our DFT code, r²SCAN DFPT Γ-point phonons, permittivity and Born charges with their ground state (14 atoms, 60 k-points, further k-points of its own for the field's response): 61 s on 16 vCPUs (AMD EPYC).", "Our DFT code, r²SCAN DFPT Γ-point phonons with their ground state (14 atoms, 200 k-points): 87 s on 16 vCPUs (AMD EPYC).", "pydefect, finite-size charge corrections, 10 runs: 2 to 3 s each on 4 vCPUs, summing to 26 s.", "Its runs, timed or not, include those on the perfect crystal, and the semilocal search for the defect's structures."]}}